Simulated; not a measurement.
{"formula": "Ni4Ge3Si", "space_group": "P2_1/m", "property": "shifts of the vibrations at Γ with pressure", "method": {"name": "harmonic modes at Γ, from force constants by perturbation theory in r²SCAN, in cells with 2% less and more volume, with the shape and atoms relaxed", "program": "The DFT code, with our own scripts for the modes and their slopes", "known_error": "In our only test on a metal, Sb, the slope was nearly twice the measured one, while in 14 insulators without moments, half of 62 measured slopes, all under 10 cm⁻¹ per GPa, were met within 0.4."}, "notes": ["A Grüneisen parameter is −d ln ν/d ln V, and a slope is that times the frequency over the bulk modulus, both at zero pressure and 0 K.", "In our tests, two codes' Grüneisen parameters differed by up to 0.15 for lines above 170 cm⁻¹, and mostly by up to 0.4 for those from 90 to 150, and none under 90 was compared. For a line near 90 cm⁻¹ that pressure softens fast, they were −5.9 and −4.4.", "The cell's angles change too, so the axes' changes needn't add up to the volume's.", "The k-points can move a metal's low modes far: in our tests a denser mesh raised one by half in one metal, and made a large imaginary one real in another."], "caution": "Some of these results are doubtful; see the notes after them.", "structure": {"cell": {"a": 5.28, "b": 3.406, "c": 11.514, "beta": 90.03}, "sites": [["Ni", "2e", 0.001, 0.25, 0.0984], ["Ni", "2e", 0.482, 0.25, 0.1567], ["Ni", "2e", 0.502, 0.25, 0.6577], ["Ni", "2e", 0.9933, 0.25, 0.5986], ["Ge", "2e", 0.3103, 0.25, 0.4579], ["Ge", "2e", 0.3122, 0.25, 0.9554], ["Ge", "2e", 0.8114, 0.25, 0.2903], ["Si", "2e", 0.8144, 0.25, 0.7921]], "relaxed_in": "r²SCAN", "starting_structure": "an ordered model of a disordered alloy, made by putting other elements into a structure from the Materials Project or the Crystallography Open Database and relaxing it with the learned potential PET-OMat"}, "values": {"highest_mode_slope_cm-1_per_GPa": 3.4, "highest_mode_gruneisen_parameter": 1.4, "least_gruneisen_parameter_of_modes_from_50_cm-1": 1.3, "modes": [{"frequency_cm-1": 80, "symmetry": "Bg", "allowed_in": "Raman", "gruneisen_parameter": 1.7, "slope_cm-1_per_GPa": 0.9, "kinetic_energy_and_motion": "Ni 50%, Ge 45%"}, {"frequency_cm-1": 85, "symmetry": "Au", "allowed_in": "infrared", "gruneisen_parameter": 1.7, "slope_cm-1_per_GPa": 0.9, "kinetic_energy_and_motion": "Ge 52%, Ni 45%"}, {"frequency_cm-1": 100, "symmetry": "Bu", "allowed_in": "infrared", "gruneisen_parameter": 1.4, "slope_cm-1_per_GPa": 0.9, "kinetic_energy_and_motion": "Ge 61%, Ni 39%"}, {"frequency_cm-1": 104, "symmetry": "Ag", "allowed_in": "Raman", "gruneisen_parameter": 1.6, "slope_cm-1_per_GPa": 1.1, "kinetic_energy_and_motion": "Ni 55%, Ge 36%"}, {"frequency_cm-1": 117, "symmetry": "Bg", "allowed_in": "Raman", "gruneisen_parameter": 1.5, "slope_cm-1_per_GPa": 1.1, "kinetic_energy_and_motion": "Ni 48%, Ge 46%"}, {"frequency_cm-1": 132, "symmetry": "Bu", "allowed_in": "infrared", "gruneisen_parameter": 1.7, "slope_cm-1_per_GPa": 1.5, "kinetic_energy_and_motion": "Ge 69%, Ni 30%"}, {"frequency_cm-1": 133, "symmetry": "Ag", "allowed_in": "Raman", "gruneisen_parameter": 1.9, "slope_cm-1_per_GPa": 1.7, "kinetic_energy_and_motion": "Ge 57%, Ni 38%"}, {"frequency_cm-1": 152, "symmetry": "Bu", "allowed_in": "infrared", "gruneisen_parameter": 1.6, "slope_cm-1_per_GPa": 1.6, "kinetic_energy_and_motion": "Ge 76%, Ni 20%"}, {"frequency_cm-1": 155, "symmetry": "Ag", "allowed_in": "Raman", "gruneisen_parameter": 1.8, "slope_cm-1_per_GPa": 1.8, "kinetic_energy_and_motion": "Ge 58%, Ni 40%"}, {"frequency_cm-1": 158, "symmetry": "Au", "allowed_in": "infrared", "gruneisen_parameter": 2.1, "slope_cm-1_per_GPa": 2.1, "kinetic_energy_and_motion": "Ni 79%, Ge 19%"}, {"frequency_cm-1": 161, "symmetry": "Ag", "allowed_in": "Raman", "gruneisen_parameter": 1.8, "slope_cm-1_per_GPa": 1.8, "kinetic_energy_and_motion": "Ge 54%, Ni 42%"}, {"frequency_cm-1": 161, "symmetry": "Bg", "allowed_in": "Raman", "gruneisen_parameter": 2.4, "slope_cm-1_per_GPa": 2.5, "kinetic_energy_and_motion": "Ni 65%, Ge 34%"}, {"frequency_cm-1": 163, "symmetry": "Ag", "allowed_in": "Raman", "gruneisen_parameter": 1.6, "slope_cm-1_per_GPa": 1.7, "kinetic_energy_and_motion": "Ge 79%, Ni 21%"}, {"frequency_cm-1": 164, "symmetry": "Au", "allowed_in": "infrared", "gruneisen_parameter": 2.2, "slope_cm-1_per_GPa": 2.4, "kinetic_energy_and_motion": "Ni 53%, Ge 46%"}, {"frequency_cm-1": 166, "symmetry": "Bu", "allowed_in": "infrared", "gruneisen_parameter": 1.3, "slope_cm-1_per_GPa": 1.4, "kinetic_energy_and_motion": "Ni 56%, Ge 43%"}, {"frequency_cm-1": 169, "symmetry": "Bg", "allowed_in": "Raman", "gruneisen_parameter": 2.8, "slope_cm-1_per_GPa": 3.0, "kinetic_energy_and_motion": "Ni 65%, Ge 32%"}, {"frequency_cm-1": 181, "symmetry": "Ag", "allowed_in": "Raman", "gruneisen_parameter": 1.49, "slope_cm-1_per_GPa": 1.8, "kinetic_energy_and_motion": "Ni 60%, Ge 36%"}, {"frequency_cm-1": 187, "symmetry": "Bu", "allowed_in": "infrared", "gruneisen_parameter": 1.78, "slope_cm-1_per_GPa": 2.1, "kinetic_energy_and_motion": "Ni 75%, Ge 19%"}, {"frequency_cm-1": 192, "symmetry": "Ag", "allowed_in": "Raman", "gruneisen_parameter": 1.65, "slope_cm-1_per_GPa": 2.0, "kinetic_energy_and_motion": "Ni 68%, Ge 24%"}, {"frequency_cm-1": 195, "symmetry": "Au", "allowed_in": "infrared", "gruneisen_parameter": 1.87, "slope_cm-1_per_GPa": 2.4, "kinetic_energy_and_motion": "Ge 50%, Ni 48%; stretches Ni–Ge"}, {"frequency_cm-1": 199, "symmetry": "Bu", "allowed_in": "infrared", "gruneisen_parameter": 1.59, "slope_cm-1_per_GPa": 2.0, "kinetic_energy_and_motion": "Ni 77%, Ge 18%"}, {"frequency_cm-1": 203, "symmetry": "Bg", "allowed_in": "Raman", "gruneisen_parameter": 2.01, "slope_cm-1_per_GPa": 2.6, "kinetic_energy_and_motion": "Ge 55%, Ni 43%; stretches Ni–Ge"}, {"frequency_cm-1": 208, "symmetry": "Ag", "allowed_in": "Raman", "gruneisen_parameter": 1.75, "slope_cm-1_per_GPa": 2.4, "kinetic_energy_and_motion": "Ni 61%, Ge 34%; stretches Ni–Ge"}, {"frequency_cm-1": 209, "symmetry": "Au", "allowed_in": "infrared", "gruneisen_parameter": 2.03, "slope_cm-1_per_GPa": 2.8, "kinetic_energy_and_motion": "Ni 49%, Ge 45%; stretches Ni–Ge"}, {"frequency_cm-1": 212, "symmetry": "Bu", "allowed_in": "infrared", "gruneisen_parameter": 1.93, "slope_cm-1_per_GPa": 2.6, "kinetic_energy_and_motion": "Ni 61%, Ge 39%; stretches Ni–Ge"}, {"frequency_cm-1": 215, "symmetry": "Bg", "allowed_in": "Raman", "gruneisen_parameter": 2.17, "slope_cm-1_per_GPa": 3.0, "kinetic_energy_and_motion": "Ni 51%, Ge 45%; stretches Ni–Ge"}, {"frequency_cm-1": 221, "symmetry": "Ag", "allowed_in": "Raman", "gruneisen_parameter": 1.94, "slope_cm-1_per_GPa": 2.8, "kinetic_energy_and_motion": "Ni 56%, Ge 41%; stretches Ni–Ge"}, {"frequency_cm-1": 225, "symmetry": "Bu", "allowed_in": "infrared", "gruneisen_parameter": 1.74, "slope_cm-1_per_GPa": 2.5, "kinetic_energy_and_motion": "Ni 73%, Ge 23%; stretches Ni–Ge"}, {"frequency_cm-1": 232, "symmetry": "Ag", "allowed_in": "Raman", "gruneisen_parameter": 2.17, "slope_cm-1_per_GPa": 3.3, "kinetic_energy_and_motion": "Ni 88%; stretches Ni–Ge"}, {"frequency_cm-1": 242, "symmetry": "Ag", "allowed_in": "Raman", "gruneisen_parameter": 2.03, "slope_cm-1_per_GPa": 3.2, "kinetic_energy_and_motion": "Ni 61%, Ge 37%; stretches Ni–Ge"}, {"frequency_cm-1": 246, "symmetry": "Bu", "allowed_in": "infrared", "gruneisen_parameter": 1.86, "slope_cm-1_per_GPa": 3.0, "kinetic_energy_and_motion": "Ni 84%; stretches Ni–Ge"}, {"frequency_cm-1": 248, "symmetry": "Au", "allowed_in": "infrared", "gruneisen_parameter": 1.93, "slope_cm-1_per_GPa": 3.1, "kinetic_energy_and_motion": "Ni 57%, Ge 43%; stretches Ni–Ge"}, {"frequency_cm-1": 251, "symmetry": "Bg", "allowed_in": "Raman", "gruneisen_parameter": 2.18, "slope_cm-1_per_GPa": 3.5, "kinetic_energy_and_motion": "Ni 57%, Ge 43%; stretches Ni–Ge"}, {"frequency_cm-1": 260, "symmetry": "Ag", "allowed_in": "Raman", "gruneisen_parameter": 1.84, "slope_cm-1_per_GPa": 3.1, "kinetic_energy_and_motion": "Ni 52%, Ge 45%; stretches Ni–Ge"}, {"frequency_cm-1": 267, "symmetry": "Bu", "allowed_in": "infrared", "gruneisen_parameter": 1.7, "slope_cm-1_per_GPa": 2.9, "kinetic_energy_and_motion": "Ni 49%, Ge 47%; stretches Ni–Ge"}, {"frequency_cm-1": 271, "symmetry": "Ag", "allowed_in": "Raman", "gruneisen_parameter": 1.77, "slope_cm-1_per_GPa": 3.1, "kinetic_energy_and_motion": "Ni 60%, Ge 39%; stretches Ni–Ge"}, {"frequency_cm-1": 275, "symmetry": "Bu", "allowed_in": "infrared", "gruneisen_parameter": 1.69, "slope_cm-1_per_GPa": 3.0, "kinetic_energy_and_motion": "Ni 46%, Ge 41%; stretches Ni–Ge"}, {"frequency_cm-1": 284, "symmetry": "Bu", "allowed_in": "infrared", "gruneisen_parameter": 1.72, "slope_cm-1_per_GPa": 3.2, "kinetic_energy_and_motion": "Si 44%, Ge 30%, Ni 26%"}, {"frequency_cm-1": 286, "symmetry": "Ag", "allowed_in": "Raman", "gruneisen_parameter": 1.91, "slope_cm-1_per_GPa": 3.5, "kinetic_energy_and_motion": "Ni 51%, Si 33%, Ge 16%; stretches Ni–Ge and Ni–Si"}, {"frequency_cm-1": 293, "symmetry": "Bu", "allowed_in": "infrared", "gruneisen_parameter": 1.86, "slope_cm-1_per_GPa": 3.5, "kinetic_energy_and_motion": "Ni 51%, Ge 29%, Si 20%; stretches Ni–Ge"}, {"frequency_cm-1": 296, "symmetry": "Ag", "allowed_in": "Raman", "gruneisen_parameter": 1.71, "slope_cm-1_per_GPa": 3.3, "kinetic_energy_and_motion": "Si 41%, Ge 30%, Ni 29%"}, {"frequency_cm-1": 310, "symmetry": "Au", "allowed_in": "infrared", "gruneisen_parameter": 1.86, "slope_cm-1_per_GPa": 3.7, "kinetic_energy_and_motion": "Si 80%, Ni 20%; stretches Ni–Si"}, {"frequency_cm-1": 310, "symmetry": "Bg", "allowed_in": "Raman", "gruneisen_parameter": 1.9, "slope_cm-1_per_GPa": 3.8, "kinetic_energy_and_motion": "Si 79%, Ni 21%; stretches Ni–Si"}, {"frequency_cm-1": 376, "symmetry": "Bu", "allowed_in": "infrared", "gruneisen_parameter": 1.36, "slope_cm-1_per_GPa": 3.3, "kinetic_energy_and_motion": "Si 84%, Ni 15%; stretches Ni–Si"}, {"frequency_cm-1": 380, "symmetry": "Ag", "allowed_in": "Raman", "gruneisen_parameter": 1.4, "slope_cm-1_per_GPa": 3.4, "kinetic_energy_and_motion": "Si 82%, Ni 17%; stretches Ni–Si"}], "bulk_modulus_GPa": 155, "percent_change_of_axes_for_1_percent_of_volume": {"a": 0.23, "b": 0.34, "c": 0.43}}, "ground_state": {"method": "r²SCAN", "program": "dft", "energy_above_hull_meV_per_atom": 21, "magnetic_order": "none"}, "notes_on_the_results": {"notes": ["If it's really a metal, free electrons largely hide the infrared lines.", "A separate calculation of its harmonic spectrum, by frozen waves, found no imaginary mode at its own wavevectors."]}, "run_times": {"this_property": ["r²SCAN relaxation in a fixed cell, 9 runs (16 atoms, 420 k-points): from 22 s (1 step) to 44 s (4 steps) on 16 vCPUs (AMD EPYC), summing to 5.1 min.", "r²SCAN DFPT Γ-point phonons with their ground state, 3 runs (16 atoms, 420 k-points): 2.2 to 2.4 h each on 16 vCPUs (AMD EPYC), summing to 6.7 h.", "Together these used 109 vCPU-hours."]}}